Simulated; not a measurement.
{"formula": "YMgGaS4", "space_group": "Imma", "property": "elastic stiffness", "method": {"name": "r²SCAN, from the stresses under strains of about 1% with the atoms relaxed, at 0 K", "program": "dft", "known_error": "In our tests of r²SCAN on semiconductors and insulators without moments, the bulk modulus was typically 6% from the measured one (167 crystals), and the shear modulus 4%, mostly too high (57)."}, "notes": ["The constants are the independent ones, in Voigt's notation, with x along a and y in the plane of a and b.", "The first three moduli are a polycrystal's, as Hill's means of Reuss's and Voigt's bounds, and they give the sound speeds and the Debye temperature. The hydrostatic bulk modulus is a single crystal's, in the limit of zero pressure. The minimum conductivity is Cahill's estimate of what vibrations alone would carry in the same solid fully disordered, at high temperature, and isn't the crystal's.", "An elastically stable crystal can still have unstable vibrations."], "values": {"bulk_modulus_GPa": 76.6, "shear_modulus_GPa": 35.7, "young_modulus_GPa": 92.6, "poisson_ratio": 0.3, "elastically_stable": true, "elastic_constants_GPa": {"C11": 131, "C12": 42.8, "C13": 54.4, "C22": 130, "C23": 60.8, "C33": 112, "C44": 41.5, "C55": 40.0, "C66": 28.5}, "density_g_per_cm3": 3.41, "hydrostatic_bulk_modulus_GPa": 76.6, "bulk_modulus_bounds_GPa": [76.6, 76.6], "shear_modulus_bounds_GPa": [35.0, 36.4], "universal_anisotropy_index": 0.2, "bulk_over_shear_modulus": 2.15, "young_moduli_along_x_y_z_GPa": [103, 95.7, 73.4], "linear_compressibilities_along_x_y_z_per_TPa": [4.39, 4.09, 4.58], "longitudinal_sound_speed_km_per_s": 6.03, "transverse_sound_speed_km_per_s": 3.23, "mean_sound_speed_km_per_s": 3.61, "debye_temperature_K": 386, "minimum_lattice_thermal_conductivity_W_per_m_K": 0.9}, "structure": {"cell": {"a": 7.557, "b": 7.541, "c": 10.639}, "sites": [["Y", "4c", 0.25, 0.25, 0.25], ["Mg", "4a", 0, 0, 0], ["Ga", "4e", 0, 0.25, 0.6199], ["S", "8h", 0, 0.0055, 0.7533], ["S", "8i", 0.2413, 0.25, 0.9958]], "relaxed_in": "r²SCAN", "starting_structure": "a calculated one from the Alexandria database"}, "ground_state": {"method": "r²SCAN", "program": "dft", "energy_above_hull_meV_per_atom": 70, "magnetic_order": "none"}, "notes_on_the_results": {"notes": ["The remaining notes are on the crystal's structure and ground state.", "At its size, the gap in r²SCAN is typically 20 to 40% too narrow, by our tests, and can be under half the real one."]}, "run_times": {"this_property": ["r²SCAN relaxation in a fixed cell for the elastic constants, 7 runs (14 atoms, 192 k-points): from 11 s (3 steps) to 26 s (4 steps) on 16 vCPUs, summing to 2.5 min."]}}